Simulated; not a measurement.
{"formula": "C7H6CuN4", "space_group": "Cmcm", "property": "one free layer's structure and bands, and the energy to peel it off the crystal", "method": {"name": "r²SCAN+rVV10, with HSE06 for the gap that is marked so", "program": "dft", "known_error": "Layers with moments or a Hubbard U are all but untested against measurement, and in our tests of r²SCAN+rVV10 on others its exfoliation energies lay within the wide scatter of measurements for three crystals and 35% under the one measurement for a fourth, the gaps of 11 monolayers were on average a fifth narrower than tunnelling spectra give on a substrate (which itself narrows them), and the ionisation energies of three dichalcogenides were within 0.15 eV of the usual values on a substrate, so that with the narrow gaps their affinities came out 0.4 to 0.6 eV too large, while wide-gap BN's ionisation energy was 1.5 eV too small. Those tests were all without HSE06."}, "notes": ["X lies along the layer's a, and Y along its b.", "The layer's values leave out spin–orbit coupling.", "The free layer keeps the order of spins that it has within the crystal, and no other was tried.", "The layer was relaxed with about 14 Å of vacuum between its images, keeping its symmetry, and wasn't tested for distortions or unstable vibrations. Its cell is converged to about 0.3% by its stress, with any steps made between relaxations in fixed cells.", "The space group and the ground state are the bulk crystal's, as are the sizes of the errors in the later notes, though their warnings about the method hold for the layer too.", "The remaining notes are on the crystal's structure and ground state.", "Without a U, the gap in r²SCAN+rVV10 of a compound with moments on an open d shell can be several times too narrow.", "r²SCAN+rVV10 can choose the wrong magnetic order, or give one to a crystal that really has none."], "caution": "Some of these results are doubtful; see the notes after them.", "values": {"exfoliation_energy_meV_per_Å2": 13.8, "exfoliation_energy_meV_per_atom": 25, "layer_band_gap_eV": 1.76, "layer_gap_is_direct": null, "layer_least_direct_gap_eV": 1.77, "layer_least_direct_gap_at": "S", "layer_band_gap_hse06_eV": 3.92, "layer_ionisation_energy_eV": 5.0, "layer_electron_affinity_eV": 3.24, "layer_magnetic_order": "antiferromagnetic", "layer_thickness_between_outermost_nuclei_Å": 6.89, "layer_strain_when_freed_percent": {"least": -0.4, "greatest": -0.2}, "layer_spacing_in_the_crystal_Å": 5.87, "shortest_contact_between_layers_Å": 2.63}, "structure": {"free_layer": {"layer_group_in_its_standard_setting": "pmma", "cell": {"a": 7.25, "b": 8.842, "gamma": 90.0}, "columns": ["element", "x", "y", "height_Å", "moment_within_its_sphere_μB"], "atoms": [["Cu", 0.0, 0.0, 0.0, 0.61], ["Cu", 0.5, 0.0, 0.0, -0.61], ["C", 0.75, 0.5, -2.79, 0.0], ["C", 0.75, 0.358, -1.97, 0.0], ["C", 0.75, 0.642, -1.97, 0.0], ["C", 0.5991, 0.2778, -1.482, 0.0], ["C", 0.5991, 0.7222, -1.482, 0.0], ["C", 0.9009, 0.2778, -1.482, 0.0], ["C", 0.9009, 0.7222, -1.482, 0.0], ["C", 0.0991, 0.2778, 1.482, 0.0], ["C", 0.0991, 0.7222, 1.482, 0.0], ["C", 0.4009, 0.2778, 1.482, 0.0], ["C", 0.4009, 0.7222, 1.482, 0.0], ["C", 0.25, 0.358, 1.97, 0.0], ["C", 0.25, 0.642, 1.97, 0.0], ["C", 0.25, 0.5, 2.79, 0.0], ["N", 0.6573, 0.1576, -0.775, -0.06], ["N", 0.6573, 0.8424, -0.775, -0.06], ["N", 0.8427, 0.1576, -0.775, 0.06], ["N", 0.8427, 0.8424, -0.775, 0.06], ["N", 0.1573, 0.1576, 0.775, 0.06], ["N", 0.1573, 0.8424, 0.775, 0.06], ["N", 0.3427, 0.1576, 0.775, -0.06], ["N", 0.3427, 0.8424, 0.775, -0.06], ["H", 0.6295, 0.5, -3.446, 0.0], ["H", 0.8705, 0.5, -3.446, 0.0], ["H", 0.0465, 0.3004, -1.585, 0.0], ["H", 0.0465, 0.6996, -1.585, 0.0], ["H", 0.4535, 0.3004, -1.585, 0.0], ["H", 0.4535, 0.6996, -1.585, 0.0], ["H", 0.5465, 0.3004, 1.585, 0.0], ["H", 0.5465, 0.6996, 1.585, 0.0], ["H", 0.9535, 0.3004, 1.585, 0.0], ["H", 0.9535, 0.6996, 1.585, 0.0], ["H", 0.1295, 0.5, 3.446, 0.0], ["H", 0.3705, 0.5, 3.446, 0.0]], "relaxed_in": "r²SCAN+rVV10"}, "bulk_crystal": {"cell": {"a": 8.863, "b": 11.738, "c": 7.28}, "sites": [["Cu", "4a", 0, 0, 0], ["C", "4c", 0, 0.2652, 0.25], ["C", "8g", 0.1417, 0.3348, 0.25], ["C", "16h", 0.2219, 0.376, 0.0996], ["N", "16h", 0.1576, 0.0645, 0.6576], ["H", "8f", 0, 0.2095, 0.1289], ["H", "16h", 0.1994, 0.3665, 0.5454]], "relaxed_in": "r²SCAN+rVV10", "starting_structure": "a measured one from the Crystallography Open Database"}}, "ground_state": {"method": "r²SCAN+rVV10", "program": "dft", "energy_above_hull_meV_per_atom": 271, "magnetic_order": "antiferromagnetic"}, "notes_on_the_results": {"notes": ["The layer's gap comes out indirect, with its valence top at S and its conduction bottom at X, but by under 0.1 eV, too little for the method to settle.", "In HSE06, by the DFT code, at the same positions and without spin–orbit coupling, the layer's gap is 3.92 eV. The crystal's gap in HSE06 is 3.78 eV.", "Another pattern of opposed spins may be lower in the crystal.", "The shortest contact between the crystal's layers is Cu–H, which may be partly a chemical bond, unlike those in the van der Waals crystals of our tests."]}, "run_times": {"this_property": ["r²SCAN+rVV10 single point, 5 runs (36 atoms, spin-polarised): from 15 s (12 k-points, cell with vacuum) to 21 s (60 k-points) on 16 vCPUs (AMD EPYC), summing to 90 s.", "r²SCAN+rVV10 relaxation in a fixed cell, 4 runs (36 atoms, 12 k-points, spin-polarised, cell with vacuum): from 24 s (6 steps) to 29 s (7 steps) on 16 vCPUs (AMD EPYC), summing to 1.8 min.", "r²SCAN+rVV10 single point with band energies, 2 runs (36 atoms, 12 k-points, spin-polarised, cell with vacuum): 51 s (bands at 40 k-points) and 51 s (bands at 41 k-points) on 16 vCPUs (AMD EPYC).", "HSE06 single point with band energies (36 atoms, 4 k-points, bands at 2 k-points, spin-polarised, cell with vacuum): 39 s on 32 vCPUs (AMD EPYC).", "HSE06 single point with band energies (36 atoms, 3×3×3 k-mesh, bands at 2 k-points, spin-polarised): 64 s on 16 vCPUs (AMD EPYC).", "Together these used 2.0 vCPU-hours."]}}